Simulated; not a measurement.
{"formula": "CoIrAs6", "space_group": "C2/m", "property": "orbital make-up of the electronic states", "method": {"name": "r²SCAN, with Löwdin's projections of the states", "program": "our DFT code", "known_error": "In our tests on 61 crystals, our DFT code and VASP agreed within 0.05 eV on a centre and 1 point on a share nine times in ten, but another choice of orbitals often changes a share by 10 to 60% of itself, and typically moves a centre by 0.1 eV, or by 0.3 for an early metal's d and 0.7 for a metal's p."}, "notes": ["Our DFT code projects the states on free atoms' orbitals, made orthogonal by Löwdin's method, and our own script averages over energy, so counts and shares are approximate.", "A shell's centre is the mean energy of the middle 80% of its filled states, over all its element's atoms, and its marks are the means around their 10% and 90% points. Its count includes its share of the bonds, so a formally empty shell has one too.", "Energies are from the Fermi level, and states are counted down to −12 eV, or −17 for As 4s and As 4p. A shell may have gaps between its marks, so its centre is a mean and needn't be a level. Weight in a distant band can pull a mark far out, and the centre too.", "Densities of states are of both spins, and are converged to about 5%, except beside narrow peaks and in dips. Those at the Fermi level are averaged over about 0.1 eV, so beside a steep edge they take in its tail.", "The rest of the states lies in shells that aren't named, such as most elements' outer s, or in no orbital, as between the atoms. Most metals' empty p shells aren't projected on, so their neighbours' counts and shares take in part of that weight.", "These states are calculated without spin–orbit coupling, which would split Ir 5d.", "The remaining notes are on the crystal's structure and ground state.", "r²SCAN puts the magnetic metals Cr, Fe and Co too low in energy beside many of their compounds, so one that has been made can seem unstable, most of all where that element is among its competing phases."], "caution": "The crystal's structure or ground state is in some doubt; see the notes after the results.", "structure": {"cell": {"a": 11.773, "b": 8.372, "c": 8.364, "beta": 134.69}, "sites": [["Co", "4e", 0.25, 0.25, 0], ["Ir", "4f", 0.25, 0.25, 0.5], ["As", "4i", 0.144, 0, 0.2938], ["As", "4i", 0.1508, 0, 0.9916], ["As", "8j", 0.0076, 0.3451, 0.6552], ["As", "8j", 0.1549, 0.3523, 0.1481]], "relaxed_in": "r²SCAN", "starting_structure": "a guess, made by putting other elements into another crystal's structure, and relaxing or resizing it with learned potentials"}, "values": {"filled_shells": {"Co 3d": {"electrons_per_atom": 7.9, "centre_eV": -2.5, "lower_mark_eV": -4.4, "upper_mark_eV": -1.6}, "Ir 5d": {"electrons_per_atom": 7.9, "centre_eV": -3.81, "lower_mark_eV": -6.4, "upper_mark_eV": -2.0}, "As 4s": {"electrons_per_atom": 1.7, "centre_eV": -11.68, "lower_mark_eV": -14.4, "upper_mark_eV": -6.6}, "As 4p": {"electrons_per_atom": 3.3, "centre_eV": -4.23, "lower_mark_eV": -8.9, "upper_mark_eV": -1.6}}, "states_at_the_fermi_level_per_eV_per_atom": 0.002, "mean_states_per_eV_per_atom_in_ranges_from_the_fermi_level": {"−1.5 to 0 eV": 0.19, "−0.3 to 0 eV": 0.003, "0 to 0.3 eV": 0.028, "0 to 1.5 eV": 0.41}, "shares_at_the_fermi_level_percent": {"Co 3d": 48, "As 4p": 24, "As 4s": 19, "Ir 5d": 5, "the rest": 4}, "states_at_the_fermi_level_per_eV_per_atom_of_its_element": {"Co 3d": 0.008, "Ir 5d": 0.001, "As 4s": 0.001, "As 4p": 0.001}}, "ground_state": {"method": "r²SCAN", "program": "our DFT code", "energy_above_hull_meV_per_atom": 12, "magnetic_order": "none"}, "notes_on_the_results": {"notes": ["Within 1.5 eV of the Fermi level the density of states, per eV and atom and averaged over about 0.1 eV, is highest (0.98) at the lower end of that range. Within 1.5 eV of the Fermi level it is lowest (0.001) at −0.05 eV.", "The remaining notes are on the crystal's structure and ground state.", "The ground state's bands, in r²SCAN, touch or overlap only slightly, and that functional can close a real gap."]}, "run_times": {"this_property": ["Our DFT code, r²SCAN single point with density of states (16 atoms, 6×6×6 k-mesh, 11×11×11 k-mesh for the density of states): 78 s on 16 vCPUs (AMD EPYC)."]}}